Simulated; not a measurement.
{"material": "amorphous Hf₀.₉Y₀.₁O₁.₆₇N₀.₁₉ on 4H-SiC", "family": "amorphous insulators on GaN and silicon carbide", "design": {"channel": "4H-SiC", "host": "Hf", "guest": "Y", "share": 0.1, "nitrogen": 0.1}, "what": "one periodic stack of amorphous Hf₀.₉Y₀.₁O₁.₆₇N₀.₁₉ and 4H-SiC(0001), with two interfaces", "formula": "Hf29Y3C120H24N7O64Si120", "method": "Quenched from the melt with the learned potential PET-MAD, and partly relaxed in r²SCAN with the channel's inner planes held. The barriers use this stack's line-up, HSE06 edges for the channel, and dielectric-dependent PBE0 edges for the vibrating glass. The channel is two mirrored halves, whose backs are capped with hydrogen and face each other across a gap.", "check_against_measurements": {"summary": "Barriers for holes were compared with 18 photoemission values from three groups, mostly of simple oxides on GaN. A change of insulator within one group's values was 0.63 eV off, against 1.03 eV for predicting no change, but among the metal oxides alone it was hardly better than predicting no change. Barriers for electrons failed the same check (1.6 eV off, no better than no change), and oxynitrides, the interface's own dipole and the other properties are unchecked.", "properties": {"barrier for holes": {"bar": "missed, with an error in a change of 0.63 eV, where 0.5 was allowed and predicting no change gives 1.03", "least_change_taken_as_resolved": "0.65 eV"}}, "failed": {"barrier for electrons": "an error in a change of 1.63 eV, against a bar of 0.50 and 1.60 for predicting no change"}}, "known_limit": "Against 12 measured cases on GaN and SiC, ten of this method's conduction edges were within about 0.8 eV, as often high as low. MgO's was about 3 eV too low, and that of an oxide of Al and Ti 1.5 eV too high. So a change in the barrier for electrons between insulators was no better than predicting none.", "caveats": ["By our own rule, a cell is partly crystallised if its cations' strongest Bragg peak is over half a perfect crystal's. Glassy ones have 0.15 to 0.4 of it, and some lie between.", "The hybrid's gaps of these glasses can miss those of real films by about 2 eV either way. Silica's is 9.9 eV against a measured 8.9 (Afanas'ev and Stesmans, 2000), and MgO's barriers on GaN are 2.3 eV for holes and 0.1 for electrons, against a measured 1.2 and 2.8 (Supardan and colleagues, 2019)."], "against_photoemission": "This very pair wasn't compared. In the check's HfO₂ on 4H-SiC, the insulator's conduction edge over the channel's valence edge is 0.23 eV above one group's measured value, and the barrier for holes is 0.57 eV above one group's measured value. Nitrogen moves the valence edge, and this design may miss by another amount.", "quench_ps": 13.8, "partly_crystallised": false, "strongest_bragg_peak_of_the_cations": 0.47, "barriers_ev": {"electrons": 0.564, "holes": 1.537}, "r2scan_gap_at_one_k_point_ev": 2.915, "largest_force_left_ev_angstrom": 0.061, "structure_from_learned_potential": {"lattice_angstrom": [[9.228, 5.328, 0.0], [-9.228, 5.328, 0.0], [0.0, 0.0, 43.69]], "sites_fractional": [["Si", 0.9987, 0.5053, 0.6292], ["Si", 0.1655, 0.8368, 0.626], ["Si", 0.9961, 0.0004, 0.6285], ["Si", 0.168, 0.3351, 0.6298], ["Si", 0.3293, 0.665, 0.6258], ["Si", 0.332, 0.1678, 0.626], ["Si", 0.5006, 0.5048, 0.6266], ["Si", 0.6646, 0.8357, 0.6272], ["Si", 0.496, 0.0047, 0.6277], ["Si", 0.6657, 0.3361, 0.6268], ["Si", 0.8293, 0.6681, 0.627], ["Si", 0.8319, 0.1677, 0.6288], ["C", 0.1651, 0.6692, 0.6127], ["C", 0.3314, 0.0019, 0.6122], ["C", 0.1636, 0.1666, 0.6138], ["C", 0.3318, 0.5005, 0.6125], ["C", 0.4977, 0.8359, 0.6136], ["C", 0.4987, 0.3355, 0.6126], ["C", 0.6658, 0.671, 0.6127], ["C", 0.8315, 0.002, 0.6135], ["C", 0.6661, 0.1678, 0.6133], ["C", 0.832, 0.5025, 0.613], ["C", 0.9977, 0.8353, 0.613], ["C", 0.9994, 0.3356, 0.6152], ["Si", 0.1661, 0.6667, 0.5696], ["Si", 0.3331, 0.0003, 0.5692], ["Si", 0.1657, 0.1666, 0.5701], ["Si", 0.3326, 0.4996, 0.5696], ["Si", 0.4998, 0.8339, 0.5698], ["Si", 0.4998, 0.3337, 0.5695], ["Si", 0.6665, 0.6675, 0.5695], ["Si", 0.8331, 0.0006, 0.5699], ["Si", 0.667, 0.1668, 0.5699], ["Si", 0.8333, 0.5003, 0.5699], ["Si", 0.9995, 0.8338, 0.5697], ["Si", 0.9998, 0.3337, 0.5709], ["C", 0.1667, 0.5, 0.5553], ["C", 0.3333, 0.8333, 0.5553], ["C", 0.1667, 1.0, 0.5553], ["C", 0.3333, 0.3333, 0.5553], ["C", 0.5, 0.6667, 0.5553], ["C", 0.5, 0.1667, 0.5553], ["C", 0.6667, 0.5, 0.5553], ["C", 0.8333, 0.8333, 0.5553], ["C", 0.6667, 1.0, 0.5553], ["C", 0.8333, 0.3333, 0.5553], ["C", 0.0, 0.6667, 0.5553], ["C", 0.0, 0.1667, 0.5553], ["Si", 0.1667, 0.5, 0.512], ["Si", 0.3333, 0.8333, 0.512], ["Si", 0.1667, 1.0, 0.512], ["Si", 0.3333, 0.3333, 0.512], ["Si", 0.5, 0.6667, 0.512], ["Si", 0.5, 0.1667, 0.512], ["Si", 0.6667, 0.5, 0.512], ["Si", 0.8333, 0.8333, 0.512], ["Si", 0.6667, 1.0, 0.512], ["Si", 0.8333, 0.3333, 0.512], ["Si", 0.0, 0.6667, 0.512], ["Si", 0.0, 0.1667, 0.512], ["C", 0.1667, 0.6667, 0.4975], ["C", 0.3333, 0.0, 0.4975], ["C", 0.1667, 0.1667, 0.4975], ["C", 0.3333, 0.5, 0.4975], ["C", 0.5, 0.8333, 0.4975], ["C", 0.5, 0.3333, 0.4975], ["C", 0.6667, 0.6667, 0.4975], ["C", 0.8333, 0.0, 0.4975], ["C", 0.6667, 0.1667, 0.4975], ["C", 0.8333, 0.5, 0.4975], ["C", 0.0, 0.8333, 0.4975], ["C", 0.0, 0.3333, 0.4975], ["Si", 0.1667, 0.6667, 0.4543], ["Si", 0.3333, 0.0, 0.4543], ["Si", 0.1667, 0.1667, 0.4543], ["Si", 0.3333, 0.5, 0.4543], ["Si", 0.5, 0.8333, 0.4543], ["Si", 0.5, 0.3333, 0.4543], ["Si", 0.6667, 0.6667, 0.4543], ["Si", 0.8333, 0.0, 0.4543], ["Si", 0.6667, 0.1667, 0.4543], ["Si", 0.8333, 0.5, 0.4543], ["Si", 0.0, 0.8333, 0.4543], ["Si", 0.0, 0.3333, 0.4543], ["C", 1.0, 0.5, 0.4401], ["C", 0.1667, 0.8333, 0.4401], ["C", 0.0, 0.0, 0.4401], ["C", 0.1667, 0.3333, 0.4401], ["C", 0.3333, 0.6667, 0.4401], ["C", 0.3333, 0.1667, 0.4401], ["C", 0.5, 0.5, 0.4401], ["C", 0.6667, 0.8333, 0.4401], ["C", 0.5, 1.0, 0.4401], ["C", 0.6667, 0.3333, 0.4401], ["C", 0.8333, 0.6667, 0.4401], ["C", 0.8333, 0.1667, 0.4401], ["Si", 1.0, 0.5, 0.3967], ["Si", 0.1667, 0.8333, 0.3967], ["Si", 0.0, 0.0, 0.3967], ["Si", 0.1667, 0.3333, 0.3967], ["Si", 0.3333, 0.6667, 0.3967], ["Si", 0.3333, 0.1667, 0.3967], ["Si", 0.5, 0.5, 0.3967], ["Si", 0.6667, 0.8333, 0.3967], ["Si", 0.5, 1.0, 0.3967], ["Si", 0.6667, 0.3333, 0.3967], ["Si", 0.8333, 0.6667, 0.3967], ["Si", 0.8333, 0.1667, 0.3967], ["C", 0.1667, 0.6667, 0.3823], ["C", 0.3333, 0.0, 0.3823], ["C", 0.1667, 0.1667, 0.3823], ["C", 0.3333, 0.5, 0.3823], ["C", 0.5, 0.8333, 0.3823], ["C", 0.5, 0.3333, 0.3823], ["C", 0.6667, 0.6667, 0.3823], ["C", 0.8333, 0.0, 0.3823], ["C", 0.6667, 0.1667, 0.3823], ["C", 0.8333, 0.5, 0.3823], ["C", 0.0, 0.8333, 0.3823], ["C", 0.0, 0.3333, 0.3823], ["H", 0.1667, 0.6667, 0.3578], ["H", 0.3333, 0.0, 0.3578], ["H", 0.1667, 0.1667, 0.3578], ["H", 0.3333, 0.5, 0.3578], ["H", 0.5, 0.8333, 0.3578], ["H", 0.5, 0.3333, 0.3578], ["H", 0.6667, 0.6667, 0.3578], ["H", 0.8333, 0.0, 0.3578], ["H", 0.6667, 0.1667, 0.3578], ["H", 0.8333, 0.5, 0.3578], ["H", 0.0, 0.8333, 0.3578], ["H", 0.0, 0.3333, 0.3578], ["Si", 0.9974, 0.5005, 0.0029], ["Si", 0.1679, 0.8359, 0.9999], ["Si", 0.0008, 0.0031, 0.9979], ["Si", 0.164, 0.3375, 0.9979], ["Si", 0.3333, 0.6696, 0.9992], ["Si", 0.3327, 0.1673, 0.9992], ["Si", 0.4987, 0.5026, 0.9989], ["Si", 0.667, 0.8361, 0.9999], ["Si", 0.5023, 0.004, 0.0009], ["Si", 0.6664, 0.337, 0.0003], ["Si", 0.835, 0.6708, 0.0003], ["Si", 0.832, 0.1681, 0.9991], ["C", 0.1664, 0.6683, 0.0145], ["C", 0.3344, 0.0029, 0.0144], ["C", 0.1674, 0.171, 0.0126], ["C", 0.3318, 0.5015, 0.0134], ["C", 0.4999, 0.8357, 0.0143], ["C", 0.4986, 0.335, 0.0136], ["C", 0.6659, 0.6684, 0.0137], ["C", 0.8338, 0.0025, 0.0136], ["C", 0.6682, 0.1707, 0.0143], ["C", 0.8315, 0.5021, 0.0153], ["C", 0.0015, 0.8374, 0.0138], ["C", 0.9982, 0.3329, 0.0144], ["Si", 0.167, 0.6672, 0.0577], ["Si", 0.3334, 0.0007, 0.0576], ["Si", 0.1669, 0.1677, 0.0567], ["Si", 0.3329, 0.4999, 0.057], ["Si", 0.4999, 0.8335, 0.0575], ["Si", 0.4994, 0.3335, 0.0573], ["Si", 0.6663, 0.6669, 0.0573], ["Si", 0.8336, 0.0005, 0.0571], ["Si", 0.6672, 0.1674, 0.0576], ["Si", 0.8327, 0.5003, 0.0581], ["Si", 0.0003, 0.8344, 0.0572], ["Si", 0.9998, 0.3326, 0.0577], ["C", 0.1667, 0.5, 0.0719], ["C", 0.3333, 0.8333, 0.0719], ["C", 0.1667, 1.0, 0.0719], ["C", 0.3333, 0.3333, 0.0719], ["C", 0.5, 0.6667, 0.0719], ["C", 0.5, 0.1667, 0.0719], ["C", 0.6667, 0.5, 0.0719], ["C", 0.8333, 0.8333, 0.0719], ["C", 0.6667, 1.0, 0.0719], ["C", 0.8333, 0.3333, 0.0719], ["C", 0.0, 0.6667, 0.0719], ["C", 0.0, 0.1667, 0.0719], ["Si", 0.1667, 0.5, 0.1153], ["Si", 0.3333, 0.8333, 0.1153], ["Si", 0.1667, 1.0, 0.1153], ["Si", 0.3333, 0.3333, 0.1153], ["Si", 0.5, 0.6667, 0.1153], ["Si", 0.5, 0.1667, 0.1153], ["Si", 0.6667, 0.5, 0.1153], ["Si", 0.8333, 0.8333, 0.1153], ["Si", 0.6667, 1.0, 0.1153], ["Si", 0.8333, 0.3333, 0.1153], ["Si", 0.0, 0.6667, 0.1153], ["Si", 0.0, 0.1667, 0.1153], ["C", 0.1667, 0.6667, 0.1297], ["C", 0.3333, 0.0, 0.1297], ["C", 0.1667, 0.1667, 0.1297], ["C", 0.3333, 0.5, 0.1297], ["C", 0.5, 0.8333, 0.1297], ["C", 0.5, 0.3333, 0.1297], ["C", 0.6667, 0.6667, 0.1297], ["C", 0.8333, 0.0, 0.1297], ["C", 0.6667, 0.1667, 0.1297], ["C", 0.8333, 0.5, 0.1297], ["C", 0.0, 0.8333, 0.1297], ["C", 0.0, 0.3333, 0.1297], ["Si", 0.1667, 0.6667, 0.1729], ["Si", 0.3333, 0.0, 0.1729], ["Si", 0.1667, 0.1667, 0.1729], ["Si", 0.3333, 0.5, 0.1729], ["Si", 0.5, 0.8333, 0.1729], ["Si", 0.5, 0.3333, 0.1729], ["Si", 0.6667, 0.6667, 0.1729], ["Si", 0.8333, 0.0, 0.1729], ["Si", 0.6667, 0.1667, 0.1729], ["Si", 0.8333, 0.5, 0.1729], ["Si", 0.0, 0.8333, 0.1729], ["Si", 0.0, 0.3333, 0.1729], ["C", 1.0, 0.5, 0.1872], ["C", 0.1667, 0.8333, 0.1872], ["C", 0.0, 0.0, 0.1872], ["C", 0.1667, 0.3333, 0.1872], ["C", 0.3333, 0.6667, 0.1872], ["C", 0.3333, 0.1667, 0.1872], ["C", 0.5, 0.5, 0.1872], ["C", 0.6667, 0.8333, 0.1872], ["C", 0.5, 1.0, 0.1872], ["C", 0.6667, 0.3333, 0.1872], ["C", 0.8333, 0.6667, 0.1872], ["C", 0.8333, 0.1667, 0.1872], ["Si", 1.0, 0.5, 0.2305], ["Si", 0.1667, 0.8333, 0.2305], ["Si", 0.0, 0.0, 0.2305], ["Si", 0.1667, 0.3333, 0.2305], ["Si", 0.3333, 0.6667, 0.2305], ["Si", 0.3333, 0.1667, 0.2305], ["Si", 0.5, 0.5, 0.2305], ["Si", 0.6667, 0.8333, 0.2305], ["Si", 0.5, 1.0, 0.2305], ["Si", 0.6667, 0.3333, 0.2305], ["Si", 0.8333, 0.6667, 0.2305], ["Si", 0.8333, 0.1667, 0.2305], ["C", 0.1667, 0.6667, 0.245], ["C", 0.3333, 0.0, 0.245], ["C", 0.1667, 0.1667, 0.245], ["C", 0.3333, 0.5, 0.245], ["C", 0.5, 0.8333, 0.245], ["C", 0.5, 0.3333, 0.245], ["C", 0.6667, 0.6667, 0.245], ["C", 0.8333, 0.0, 0.245], ["C", 0.6667, 0.1667, 0.245], ["C", 0.8333, 0.5, 0.245], ["C", 0.0, 0.8333, 0.245], ["C", 0.0, 0.3333, 0.245], ["H", 0.1667, 0.6667, 0.2694], ["H", 0.3333, 0.0, 0.2694], ["H", 0.1667, 0.1667, 0.2694], ["H", 0.3333, 0.5, 0.2694], ["H", 0.5, 0.8333, 0.2694], ["H", 0.5, 0.3333, 0.2694], ["H", 0.6667, 0.6667, 0.2694], ["H", 0.8333, 0.0, 0.2694], ["H", 0.6667, 0.1667, 0.2694], ["H", 0.8333, 0.5, 0.2694], ["H", 0.0, 0.8333, 0.2694], ["H", 0.0, 0.3333, 0.2694], ["O", 0.9968, 0.1263, 0.8655], ["Hf", 0.2878, 0.0097, 0.699], ["N", 0.3763, 0.6076, 0.8378], ["N", 0.0303, 0.6056, 0.9081], ["N", 0.19, 0.3429, 0.6685], ["O", 0.7651, 0.2462, 0.8461], ["Hf", 0.1056, 0.7668, 0.7592], ["Hf", 0.6945, 0.1022, 0.8124], ["N", 0.4829, 0.0093, 0.6674], ["O", 0.0038, 0.0142, 0.9611], ["O", 0.7489, 0.302, 0.73], ["O", 0.051, 0.3581, 0.738], ["N", 0.0088, 0.5319, 0.6678], ["O", 0.3221, 0.617, 0.9], ["O", 0.075, 0.1266, 0.7866], ["O", 0.2265, 0.7511, 0.8491], ["O", 0.3241, 0.848, 0.7176], ["Hf", 0.5071, 0.7483, 0.9317], ["O", 0.4698, 0.9009, 0.9106], ["Hf", 0.4771, 0.8327, 0.6881], ["O", 0.4944, 0.496, 0.9612], ["Hf", 0.2062, 0.6053, 0.8128], ["O", 0.504, 0.1711, 0.9149], ["O", 0.9758, 0.9921, 0.6661], ["O", 0.5637, 0.4332, 0.7232], ["O", 0.3559, 0.3602, 0.9015], ["O", 0.8254, 0.1672, 0.9608], ["Hf", 0.4197, 0.4621, 0.8104], ["N", 0.8746, 0.5791, 0.8545], ["O", 0.8418, 0.6641, 0.9633], ["O", 0.8297, 0.6737, 0.6645], ["Y", 0.7981, 0.6094, 0.8069], ["Hf", 0.4245, 0.7822, 0.8657], ["O", 0.341, 0.1635, 0.9605], ["O", 0.7634, 0.7674, 0.8356], ["O", 0.4735, 0.7397, 0.7304], ["O", 0.0192, 0.5881, 0.7898], ["Hf", 0.9879, 0.6859, 0.689], ["O", 0.8191, 0.1529, 0.6676], ["O", 0.9595, 0.0787, 0.7347], ["O", 0.2592, 0.1726, 0.7213], ["Hf", 0.0545, 0.7608, 0.8786], ["Hf", 0.8436, 0.5189, 0.936], ["O", 0.2533, 0.3085, 0.8376], ["Hf", 0.666, 0.1845, 0.6922], ["Hf", 0.8347, 0.9775, 0.698], ["O", 0.8915, 0.2568, 0.7921], ["Hf", 0.0393, 0.2254, 0.8232], ["O", 0.1855, 0.8466, 0.9629], ["O", 0.0062, 0.5958, 0.7308], ["O", 0.9892, 0.4953, 0.9648], ["O", 0.7626, 0.8049, 0.7288], ["Hf", 0.9059, 0.4143, 0.8704], ["O", 0.6596, 0.8339, 0.9623], ["O", 0.668, 0.9448, 0.7747], ["Hf", 0.5475, 0.2887, 0.7558], ["O", 0.6026, 0.7427, 0.8879], ["O", 0.8466, 0.0276, 0.8181], ["O", 0.5435, 0.1045, 0.7832], ["O", 0.145, 0.3461, 0.96], ["Y", 0.1581, 0.4931, 0.6979], ["O", 0.3336, 0.1648, 0.6642], ["O", 0.896, 0.8168, 0.8865], ["O", 0.6582, 0.8407, 0.6658], ["O", 0.6012, 0.9423, 0.8458], ["O", 0.296, 0.7922, 0.7791], ["O", 0.6659, 0.329, 0.664], ["O", 0.6703, 0.5009, 0.9108], ["Hf", 0.1786, 0.2708, 0.7517], ["O", 0.6545, 0.0001, 0.714], ["O", 0.8007, 0.3273, 0.9104], ["O", 0.727, 0.414, 0.7794], ["O", 0.5127, 0.0155, 0.9631], ["O", 0.5904, 0.6066, 0.7807], ["Hf", 0.7044, 0.6213, 0.8717], ["O", 0.4803, 0.1141, 0.7252], ["Hf", 0.3309, 0.9828, 0.9329], ["Y", 0.991, 0.1457, 0.927], ["O", 0.6699, 0.3454, 0.9621], ["O", 0.1618, 0.8472, 0.6644], ["O", 0.2102, 0.9421, 0.8973], ["O", 0.3298, 0.6641, 0.664], ["O", 0.5778, 0.4827, 0.8381], ["Hf", 0.8004, 0.9385, 0.8636], ["O", 0.5082, 0.5074, 0.6637], ["O", 0.9541, 0.8106, 0.7784], ["O", 0.095, 0.8703, 0.7207], ["N", 0.332, 0.6656, 0.9599], ["Hf", 0.152, 0.527, 0.9345], ["O", 0.2181, 0.4395, 0.7887], ["O", 0.0762, 0.4297, 0.8426], ["O", 0.7704, 0.0388, 0.9045], ["Hf", 0.4916, 0.9309, 0.7535], ["Hf", 0.4834, 0.3422, 0.9314], ["Hf", 0.3624, 0.3471, 0.6897], ["O", 0.3856, 0.3116, 0.7759], ["Hf", 0.2562, 0.4282, 0.8743], ["O", 0.3328, 0.4579, 0.7248], ["Hf", 0.8707, 0.9515, 0.7722], ["Hf", 0.669, 0.1267, 0.9274], ["O", 0.0798, 0.366, 0.9014], ["Hf", 0.908, 0.4006, 0.7604], ["Hf", 0.5668, 0.6182, 0.7372]]}, "structure_after_r2scan": {"lattice_angstrom": [[9.228, 5.328, 0.0], [-9.228, 5.328, 0.0], [0.0, 0.0, 43.69]], "sites_fractional": [["Si", 0.9995, 0.5017, 0.6292], ["Si", 0.1655, 0.8332, 0.626], ["Si", 0.9966, 0.9972, 0.6283], ["Si", 0.1694, 0.3319, 0.6298], ["Si", 0.3298, 0.6619, 0.6259], ["Si", 0.3319, 0.1637, 0.6259], ["Si", 0.5015, 0.5015, 0.6268], ["Si", 0.6656, 0.8322, 0.6271], ["Si", 0.4956, 0.0005, 0.6282], ["Si", 0.6659, 0.3326, 0.6272], ["Si", 0.8307, 0.6649, 0.6271], ["Si", 0.8325, 0.1642, 0.6287], ["C", 0.1658, 0.6664, 0.6127], ["C", 0.3315, 0.9985, 0.6122], ["C", 0.1641, 0.1637, 0.6137], ["C", 0.3329, 0.4982, 0.6126], ["C", 0.4982, 0.8327, 0.6137], ["C", 0.499, 0.3324, 0.6128], ["C", 0.6667, 0.6677, 0.6128], ["C", 0.8318, 0.999, 0.6134], ["C", 0.6661, 0.1648, 0.6136], ["C", 0.832, 0.4991, 0.6132], ["C", 0.9982, 0.8323, 0.613], ["C", 1.0, 0.3324, 0.6153], ["Si", 0.1661, 0.6662, 0.5696], ["Si", 0.3331, 0.9996, 0.5693], ["Si", 0.1657, 0.1661, 0.5701], ["Si", 0.3328, 0.4992, 0.5697], ["Si", 0.4998, 0.8335, 0.5699], ["Si", 0.4998, 0.3332, 0.5696], ["Si", 0.6667, 0.6669, 0.5696], ["Si", 0.8332, 0.0, 0.5699], ["Si", 0.6668, 0.1661, 0.57], ["Si", 0.8333, 0.4996, 0.57], ["Si", 0.9996, 0.8333, 0.5697], ["Si", 0.9999, 0.3331, 0.5708], ["C", 0.1667, 0.5, 0.5553], ["C", 0.3333, 0.8333, 0.5553], ["C", 0.1667, 1.0, 0.5553], ["C", 0.3333, 0.3333, 0.5553], ["C", 0.5, 0.6667, 0.5553], ["C", 0.5, 0.1667, 0.5553], ["C", 0.6667, 0.5, 0.5553], ["C", 0.8333, 0.8333, 0.5553], ["C", 0.6667, 1.0, 0.5553], ["C", 0.8333, 0.3333, 0.5553], ["C", 0.0, 0.6667, 0.5553], ["C", 0.0, 0.1667, 0.5553], ["Si", 0.1667, 0.5, 0.512], ["Si", 0.3333, 0.8333, 0.512], ["Si", 0.1667, 1.0, 0.512], ["Si", 0.3333, 0.3333, 0.512], ["Si", 0.5, 0.6667, 0.512], ["Si", 0.5, 0.1667, 0.512], ["Si", 0.6667, 0.5, 0.512], ["Si", 0.8333, 0.8333, 0.512], ["Si", 0.6667, 1.0, 0.512], ["Si", 0.8333, 0.3333, 0.512], ["Si", 0.0, 0.6667, 0.512], ["Si", 0.0, 0.1667, 0.512], ["C", 0.1667, 0.6667, 0.4975], ["C", 0.3333, 0.0, 0.4975], ["C", 0.1667, 0.1667, 0.4975], ["C", 0.3333, 0.5, 0.4975], ["C", 0.5, 0.8333, 0.4975], ["C", 0.5, 0.3333, 0.4975], ["C", 0.6667, 0.6667, 0.4975], ["C", 0.8333, 0.0, 0.4975], ["C", 0.6667, 0.1667, 0.4975], ["C", 0.8333, 0.5, 0.4975], ["C", 0.0, 0.8333, 0.4975], ["C", 0.0, 0.3333, 0.4975], ["Si", 0.1667, 0.6667, 0.4543], ["Si", 0.3333, 0.0, 0.4543], ["Si", 0.1667, 0.1667, 0.4543], ["Si", 0.3333, 0.5, 0.4543], ["Si", 0.5, 0.8333, 0.4543], ["Si", 0.5, 0.3333, 0.4543], ["Si", 0.6667, 0.6667, 0.4543], ["Si", 0.8333, 0.0, 0.4543], ["Si", 0.6667, 0.1667, 0.4543], ["Si", 0.8333, 0.5, 0.4543], ["Si", 0.0, 0.8333, 0.4543], ["Si", 0.0, 0.3333, 0.4543], ["C", 1.0, 0.5, 0.4401], ["C", 0.1667, 0.8333, 0.4401], ["C", 0.0, 0.0, 0.4401], ["C", 0.1667, 0.3333, 0.4401], ["C", 0.3333, 0.6667, 0.4401], ["C", 0.3333, 0.1667, 0.4401], ["C", 0.5, 0.5, 0.4401], ["C", 0.6667, 0.8333, 0.4401], ["C", 0.5, 1.0, 0.4401], ["C", 0.6667, 0.3333, 0.4401], ["C", 0.8333, 0.6667, 0.4401], ["C", 0.8333, 0.1667, 0.4401], ["Si", 1.0, 0.5, 0.3967], ["Si", 0.1667, 0.8333, 0.3967], ["Si", 0.0, 0.0, 0.3967], ["Si", 0.1667, 0.3333, 0.3967], ["Si", 0.3333, 0.6667, 0.3967], ["Si", 0.3333, 0.1667, 0.3967], ["Si", 0.5, 0.5, 0.3967], ["Si", 0.6667, 0.8333, 0.3967], ["Si", 0.5, 1.0, 0.3967], ["Si", 0.6667, 0.3333, 0.3967], ["Si", 0.8333, 0.6667, 0.3967], ["Si", 0.8333, 0.1667, 0.3967], ["C", 0.1667, 0.6667, 0.3823], ["C", 0.3333, 0.0, 0.3823], ["C", 0.1667, 0.1667, 0.3823], ["C", 0.3333, 0.5, 0.3823], ["C", 0.5, 0.8333, 0.3823], ["C", 0.5, 0.3333, 0.3823], ["C", 0.6667, 0.6667, 0.3823], ["C", 0.8333, 0.0, 0.3823], ["C", 0.6667, 0.1667, 0.3823], ["C", 0.8333, 0.5, 0.3823], ["C", 0.0, 0.8333, 0.3823], ["C", 0.0, 0.3333, 0.3823], ["H", 0.1667, 0.6667, 0.3578], ["H", 0.3333, 0.0, 0.3578], ["H", 0.1667, 0.1667, 0.3578], ["H", 0.3333, 0.5, 0.3578], ["H", 0.5, 0.8333, 0.3578], ["H", 0.5, 0.3333, 0.3578], ["H", 0.6667, 0.6667, 0.3578], ["H", 0.8333, 0.0, 0.3578], ["H", 0.6667, 0.1667, 0.3578], ["H", 0.8333, 0.5, 0.3578], ["H", 0.0, 0.8333, 0.3578], ["H", 0.0, 0.3333, 0.3578], ["Si", 0.9986, 0.4982, 0.0028], ["Si", 0.1694, 0.834, 0.9998], ["Si", 0.0013, 0.0001, 0.9984], ["Si", 0.1645, 0.3344, 0.9985], ["Si", 0.3345, 0.6676, 0.9992], ["Si", 0.3332, 0.1643, 0.9992], ["Si", 0.5001, 0.5016, 0.9992], ["Si", 0.6672, 0.8344, 0.9999], ["Si", 0.5037, 0.0025, 0.0008], ["Si", 0.6674, 0.3353, 0.0005], ["Si", 0.8366, 0.6682, 0.9999], ["Si", 0.8325, 0.1651, 0.999], ["C", 0.1672, 0.6663, 0.0144], ["C", 0.3355, 0.001, 0.0144], ["C", 0.1682, 0.1684, 0.0129], ["C", 0.3332, 0.4995, 0.0135], ["C", 0.5007, 0.8343, 0.0143], ["C", 0.4992, 0.334, 0.0133], ["C", 0.6676, 0.667, 0.0136], ["C", 0.8341, 0.0, 0.0136], ["C", 0.6692, 0.1693, 0.0142], ["C", 0.8329, 0.5003, 0.0153], ["C", 0.0024, 0.8349, 0.0137], ["C", 0.9987, 0.3307, 0.0145], ["Si", 0.1672, 0.6669, 0.0576], ["Si", 0.3335, 0.0002, 0.0575], ["Si", 0.1671, 0.1672, 0.0568], ["Si", 0.3331, 0.4995, 0.0571], ["Si", 0.4998, 0.8332, 0.0575], ["Si", 0.4994, 0.3334, 0.0573], ["Si", 0.6667, 0.6667, 0.0572], ["Si", 0.8334, 0.9999, 0.0571], ["Si", 0.6675, 0.1673, 0.0576], ["Si", 0.833, 0.5, 0.058], ["Si", 0.0004, 0.8337, 0.0571], ["Si", 0.9996, 0.332, 0.0576], ["C", 0.1667, 0.5, 0.0719], ["C", 0.3333, 0.8333, 0.0719], ["C", 0.1667, 1.0, 0.0719], ["C", 0.3333, 0.3333, 0.0719], ["C", 0.5, 0.6667, 0.0719], ["C", 0.5, 0.1667, 0.0719], ["C", 0.6667, 0.5, 0.0719], ["C", 0.8333, 0.8333, 0.0719], ["C", 0.6667, 1.0, 0.0719], ["C", 0.8333, 0.3333, 0.0719], ["C", 0.0, 0.6667, 0.0719], ["C", 0.0, 0.1667, 0.0719], ["Si", 0.1667, 0.5, 0.1153], ["Si", 0.3333, 0.8333, 0.1153], ["Si", 0.1667, 1.0, 0.1153], ["Si", 0.3333, 0.3333, 0.1153], ["Si", 0.5, 0.6667, 0.1153], ["Si", 0.5, 0.1667, 0.1153], ["Si", 0.6667, 0.5, 0.1153], ["Si", 0.8333, 0.8333, 0.1153], ["Si", 0.6667, 1.0, 0.1153], ["Si", 0.8333, 0.3333, 0.1153], ["Si", 0.0, 0.6667, 0.1153], ["Si", 0.0, 0.1667, 0.1153], ["C", 0.1667, 0.6667, 0.1297], ["C", 0.3333, 0.0, 0.1297], ["C", 0.1667, 0.1667, 0.1297], ["C", 0.3333, 0.5, 0.1297], ["C", 0.5, 0.8333, 0.1297], ["C", 0.5, 0.3333, 0.1297], ["C", 0.6667, 0.6667, 0.1297], ["C", 0.8333, 0.0, 0.1297], ["C", 0.6667, 0.1667, 0.1297], ["C", 0.8333, 0.5, 0.1297], ["C", 0.0, 0.8333, 0.1297], ["C", 0.0, 0.3333, 0.1297], ["Si", 0.1667, 0.6667, 0.1729], ["Si", 0.3333, 0.0, 0.1729], ["Si", 0.1667, 0.1667, 0.1729], ["Si", 0.3333, 0.5, 0.1729], ["Si", 0.5, 0.8333, 0.1729], ["Si", 0.5, 0.3333, 0.1729], ["Si", 0.6667, 0.6667, 0.1729], ["Si", 0.8333, 0.0, 0.1729], ["Si", 0.6667, 0.1667, 0.1729], ["Si", 0.8333, 0.5, 0.1729], ["Si", 0.0, 0.8333, 0.1729], ["Si", 0.0, 0.3333, 0.1729], ["C", 1.0, 0.5, 0.1872], ["C", 0.1667, 0.8333, 0.1872], ["C", 0.0, 0.0, 0.1872], ["C", 0.1667, 0.3333, 0.1872], ["C", 0.3333, 0.6667, 0.1872], ["C", 0.3333, 0.1667, 0.1872], ["C", 0.5, 0.5, 0.1872], ["C", 0.6667, 0.8333, 0.1872], ["C", 0.5, 1.0, 0.1872], ["C", 0.6667, 0.3333, 0.1872], ["C", 0.8333, 0.6667, 0.1872], ["C", 0.8333, 0.1667, 0.1872], ["Si", 1.0, 0.5, 0.2305], ["Si", 0.1667, 0.8333, 0.2305], ["Si", 0.0, 0.0, 0.2305], ["Si", 0.1667, 0.3333, 0.2305], ["Si", 0.3333, 0.6667, 0.2305], ["Si", 0.3333, 0.1667, 0.2305], ["Si", 0.5, 0.5, 0.2305], ["Si", 0.6667, 0.8333, 0.2305], ["Si", 0.5, 1.0, 0.2305], ["Si", 0.6667, 0.3333, 0.2305], ["Si", 0.8333, 0.6667, 0.2305], ["Si", 0.8333, 0.1667, 0.2305], ["C", 0.1667, 0.6667, 0.245], ["C", 0.3333, 0.0, 0.245], ["C", 0.1667, 0.1667, 0.245], ["C", 0.3333, 0.5, 0.245], ["C", 0.5, 0.8333, 0.245], ["C", 0.5, 0.3333, 0.245], ["C", 0.6667, 0.6667, 0.245], ["C", 0.8333, 0.0, 0.245], ["C", 0.6667, 0.1667, 0.245], ["C", 0.8333, 0.5, 0.245], ["C", 0.0, 0.8333, 0.245], ["C", 0.0, 0.3333, 0.245], ["H", 0.1667, 0.6667, 0.2694], ["H", 0.3333, 0.0, 0.2694], ["H", 0.1667, 0.1667, 0.2694], ["H", 0.3333, 0.5, 0.2694], ["H", 0.5, 0.8333, 0.2694], ["H", 0.5, 0.3333, 0.2694], ["H", 0.6667, 0.6667, 0.2694], ["H", 0.8333, 0.0, 0.2694], ["H", 0.6667, 0.1667, 0.2694], ["H", 0.8333, 0.5, 0.2694], ["H", 0.0, 0.8333, 0.2694], ["H", 0.0, 0.3333, 0.2694], ["O", 0.0105, 0.1196, 0.8654], ["Hf", 0.2928, 0.0008, 0.6989], ["N", 0.3841, 0.5904, 0.8392], ["N", 0.0344, 0.5953, 0.9085], ["N", 0.1933, 0.3377, 0.6686], ["O", 0.7767, 0.2278, 0.8467], ["Hf", 0.1197, 0.7545, 0.7588], ["Hf", 0.7045, 0.0854, 0.8126], ["N", 0.4824, 0.0004, 0.668], ["O", 0.0049, 0.008, 0.9616], ["O", 0.7574, 0.2907, 0.7301], ["O", 0.0604, 0.3492, 0.7383], ["N", 0.0117, 0.5254, 0.668], ["O", 0.3303, 0.5976, 0.9017], ["O", 0.0852, 0.1131, 0.7861], ["O", 0.2381, 0.7354, 0.8506], ["O", 0.3294, 0.8392, 0.7191], ["Hf", 0.5104, 0.683, 0.9352], ["O", 0.4752, 0.8914, 0.9101], ["Hf", 0.4805, 0.8235, 0.6882], ["O", 0.5002, 0.5052, 0.9601], ["Hf", 0.2197, 0.5969, 0.8141], ["O", 0.506, 0.1581, 0.9148], ["O", 0.978, 0.9877, 0.666], ["O", 0.5717, 0.4223, 0.7234], ["O", 0.3513, 0.3429, 0.9036], ["O", 0.826, 0.1582, 0.9607], ["Hf", 0.4277, 0.448, 0.8108], ["N", 0.8811, 0.5624, 0.8548], ["O", 0.8422, 0.6569, 0.9629], ["O", 0.8343, 0.6696, 0.6648], ["Y", 0.8097, 0.5979, 0.8067], ["Hf", 0.4423, 0.7703, 0.8688], ["O", 0.3444, 0.1606, 0.9609], ["O", 0.7705, 0.7531, 0.8351], ["O", 0.4798, 0.7276, 0.7295], ["O", 0.0314, 0.5765, 0.7898], ["Hf", 0.9901, 0.6781, 0.6893], ["O", 0.8199, 0.1473, 0.6674], ["O", 0.9637, 0.0675, 0.7348], ["O", 0.2635, 0.1626, 0.7209], ["Hf", 0.0642, 0.747, 0.8778], ["Hf", 0.8445, 0.5101, 0.936], ["O", 0.264, 0.2936, 0.8381], ["Hf", 0.6682, 0.1776, 0.692], ["Hf", 0.8375, 0.9686, 0.6981], ["O", 0.8986, 0.2428, 0.7921], ["Hf", 0.0518, 0.2155, 0.8223], ["O", 0.189, 0.8411, 0.9628], ["O", 0.0153, 0.5844, 0.7307], ["O", 0.9913, 0.4906, 0.9648], ["O", 0.77, 0.7931, 0.7279], ["Hf", 0.9123, 0.3956, 0.8714], ["O", 0.6555, 0.8267, 0.9622], ["O", 0.677, 0.9288, 0.775], ["Hf", 0.5569, 0.2787, 0.7558], ["O", 0.609, 0.726, 0.8893], ["O", 0.86, 0.015, 0.818], ["O", 0.5557, 0.0921, 0.7832], ["O", 0.1474, 0.3411, 0.9606], ["Y", 0.1612, 0.4866, 0.6982], ["O", 0.3345, 0.1572, 0.664], ["O", 0.905, 0.8057, 0.8853], ["O", 0.6601, 0.8346, 0.6657], ["O", 0.614, 0.9255, 0.8463], ["O", 0.3084, 0.7778, 0.78], ["O", 0.6646, 0.3223, 0.6645], ["O", 0.6698, 0.4913, 0.911], ["Hf", 0.1867, 0.2599, 0.7516], ["O", 0.6583, 0.9916, 0.7142], ["O", 0.7989, 0.3128, 0.9111], ["O", 0.7363, 0.4027, 0.7796], ["O", 0.5171, 0.014, 0.9633], ["O", 0.595, 0.5936, 0.7801], ["Hf", 0.7121, 0.6069, 0.8708], ["O", 0.4857, 0.1072, 0.7251], ["Hf", 0.3377, 0.9613, 0.9318], ["Y", 0.9991, 0.1408, 0.9275], ["O", 0.6686, 0.3456, 0.9625], ["O", 0.1619, 0.8396, 0.6644], ["O", 0.2151, 0.9283, 0.8969], ["O", 0.3301, 0.6589, 0.6641], ["O", 0.5877, 0.4677, 0.8376], ["Hf", 0.8164, 0.9284, 0.8637], ["O", 0.5094, 0.5023, 0.664], ["O", 0.9652, 0.7979, 0.778], ["O", 0.1018, 0.859, 0.721], ["N", 0.3367, 0.6602, 0.9598], ["Hf", 0.1553, 0.5201, 0.9348], ["O", 0.2241, 0.4217, 0.7898], ["O", 0.0847, 0.4159, 0.8429], ["O", 0.784, 0.0287, 0.904], ["Hf", 0.5026, 0.9197, 0.754], ["Hf", 0.486, 0.3225, 0.9312], ["Hf", 0.3646, 0.3384, 0.6891], ["O", 0.3932, 0.296, 0.7762], ["Hf", 0.2568, 0.4113, 0.8741], ["O", 0.3394, 0.4469, 0.7251], ["Hf", 0.8823, 0.9386, 0.772], ["Hf", 0.6698, 0.1034, 0.9265], ["O", 0.0783, 0.3581, 0.9014], ["Hf", 0.916, 0.3886, 0.7607], ["Hf", 0.5741, 0.6066, 0.7366]]}, "definitions": "The barrier for holes is the channel's valence edge less the insulator's, and that for electrons is the insulator's conduction edge less the channel's. By our own rule, the glass's valence edge passes over one filled level for every 20 anions, which in oxides usually puts it 0.2 to 0.7 eV under the highest, and with nitrogen can put it further. Its conduction edge passes over up to as many empty levels that are spread over fewer than ten atoms.", "run_times": ["r²SCAN and HSE06 on the channel's crystal (8 atoms): 8 s on 16 vCPUs (Intel Xeon).", "melt, quench and vibrations of the glass with PET-MAD, 6 runs (100 atoms): 1,628 to 2,664 s each on 4 vCPUs (AMD EPYC).", "r²SCAN relaxation of the glass in the DFT code, 6 runs (100 atoms): 300 to 1,150 s each on 16 vCPUs (Intel Xeon).", "levels of the glass in the DFT code, once with HSE06 and twice with dielectric-dependent PBE0, 6 runs (100 atoms): 595 to 1,118 s each on 16 vCPUs (Intel Xeon).", "melt and quench of the insulator on the channel with PET-MAD, 10 runs (271 atoms): 1,139 to 1,731 s each on 16 vCPUs (AMD EPYC).", "r²SCAN relaxation of the stack in the DFT code, 10 runs (367 atoms): 329 to 711 s each on 16 vCPUs (Intel Xeon)."]}